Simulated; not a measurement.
{"formula": "SrMg11Ag", "space_group": "C2/m", "property": "relaxed structure and formation energy", "method": {"name": "r²SCAN", "program": "dft", "known_error": "On alloys and other crystals with few anions or none in our tests, it missed measured formation enthalpies by 0.05 eV per atom and volumes by 1.5% on average. Its competing phases and elements may have used one too. Put on one zero, their energies agreed within 0.13 meV per atom in nine of ten, but about one magnetic run in fifty ended in another state."}, "notes": ["A learned potential took the relaxation's first steps, and DFT finished it. No distortion of lower symmetry was looked for, except any that an order of spins or orbitals brings, so the crystal may be unstable against one.", "The hull is built from a list of measured and predicted phases of these elements, in the same method. Most of those were relaxed by a learned potential and then loosely by DFT, which in a few left the potential's cell as it was.", "In our tests the cohesive energies of 22 transition metals missed by 0.4 eV per atom on average, and a compound carries its elements' errors in proportion.", "The states at the Fermi level are averaged over about 0.1 eV.", "A label such as Mg1 counts that element's sites, in the structure's order.", "The formation energy is relative to fcc Sr (ferromagnetic in r²SCAN, unlike the real metal; the moments lower that metal by about 8 meV per Sr atom), hcp Mg and fcc Ag.", "Our list of phases has no other structure of this formula, so none was compared."], "structure": {"cell": {"a": 5.783, "b": 14.665, "c": 7.82, "beta": 110.49}, "sites": [["Sr", "2a", 0, 0, 0], ["Mg", "2c", 0, 0, 0.5], ["Mg", "4e", 0.25, 0.25, 0], ["Mg", "8j", 0.1015, 0.3932, 0.2237], ["Mg", "8j", 0.1795, 0.1745, 0.3587], ["Ag", "2d", 0, 0.5, 0.5]], "relaxed_in": "r²SCAN", "before_relaxation": {"source": "a calculated one from the Alexandria database", "space_group": "C2/m", "cell": {"a": 5.76, "b": 14.754, "c": 7.866, "beta": 110.03}, "sites": [["Sr", "2a", 0, 0, 0], ["Mg", "2c", 0, 0, 0.5], ["Mg", "4e", 0.25, 0.25, 0], ["Mg", "8j", 0.1017, 0.3931, 0.223], ["Mg", "8j", 0.1781, 0.1751, 0.3588], ["Ag", "2d", 0, 0.5, 0.5]]}}, "values": {"formation_energy_eV_per_atom": -0.07, "energy_above_hull_meV_per_atom": 9, "cohesive_energy_eV_per_atom": 1.88, "band_gap_eV": 0.0, "states_at_fermi_level_per_eV_per_atom": 0.48, "unenhanced_sommerfeld_coefficient_mJ_per_K2_per_mol_of_atoms": 1.13, "density_g_per_cm3": 2.47, "volume_Å3_per_atom": 23.9, "magnetic_order": "none", "dimensions_of_bonding": 3, "is_polar": false, "nearest_neighbours_Å": {"Mg–Ag": 2.89, "Mg–Mg": 2.89, "Sr–Mg": 3.65}, "neighbours": {"Sr": "18 Mg at 3.65 to 3.94 Å and 2 Ag at 3.97 Å", "Mg1": "2 Ag at 2.89 Å, 8 Mg (4 at 2.99 and 4 at 3.11 Å) and 2 Sr at 3.91 Å [icosahedron]", "Mg2": "10 Mg at 2.89 to 3.22 Å and 2 Sr at 3.94 Å [icosahedron]", "Mg3": "1 Ag at 2.89 Å, 9 Mg at 2.99 to 3.36 Å and 2 Sr at 3.65 and 3.69 Å [distorted icosahedron]", "Mg4": "12 Mg at 3.03 to 3.64 Å, 1 Ag at 3.13 Å and 1 Sr at 3.67 Å", "Ag": "10 Mg (6 at 2.89 and 4 at 3.13 Å) and 2 Sr at 3.97 Å [icosahedron]"}, "lowest_mixture_of_other_formulas": [{"formula": "Sr2Mg17", "space_group": "P6_3/mmc", "share_of_atoms": 0.603, "formation_energy_eV_per_atom": -0.053, "structure_is_from": "the Materials Project"}, {"formula": "Mg26Ag7", "space_group": "Fm-3", "share_of_atoms": 0.235, "formation_energy_eV_per_atom": -0.117, "structure_is_from": "the Materials Project"}, {"formula": "SrMg9Ag2", "space_group": "I4_1/amd", "share_of_atoms": 0.162, "formation_energy_eV_per_atom": -0.124, "structure_is_from": "Alexandria"}], "energy_above_that_mixture_meV_per_atom": 9}, "notes_on_the_results": {"notes": ["The relaxed crystal is itself among the listed phases, one from Alexandria.", "No moments survive from a start with parallel spins."]}, "run_times": {"relaxation_and_ground_state": ["The learned potential PET-MAD, first guess at the structure, which DFT may not use (13 atoms): 10 s on 4 vCPUs (Intel Xeon).", "r²SCAN single point, 2 runs (13 atoms): 14 s (108 k-points, light settings) and 24 s (36 k-points, spin-polarised) on 4 vCPUs (AMD EPYC).", "r²SCAN single point, 2 runs (13 atoms): 14 s (108 k-points, spin-polarised, light settings) and 16 s (375 k-points) on 16 vCPUs (AMD EPYC).", "r²SCAN relaxation, 2 runs (13 atoms, 4 steps): 16 s (160 k-points) and 22 s (375 k-points) on 16 vCPUs (AMD EPYC).", "r²SCAN single point with band energies (13 atoms, 192 k-points, bands at 243 k-points): 20 s on 16 vCPUs (AMD EPYC).", "Together these used 27 vCPU-minutes."]}}